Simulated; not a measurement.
{"formula": "V6WMn2", "space_group": "C2/m", "property": "orbital make-up of the electronic states", "method": {"name": "r²SCAN, with Löwdin's projections of the states", "program": "our DFT code", "known_error": "In our tests on 61 crystals, our DFT code and VASP agreed within 0.05 eV on a centre and 1 point on a share nine times in ten, but another choice of orbitals often changes a share by 10 to 60% of itself, and typically moves a centre by 0.1 eV, or by 0.3 for an early metal's d and 0.7 for a metal's p."}, "notes": ["Our DFT code projects the states on free atoms' orbitals, made orthogonal by Löwdin's method, and our own script averages over energy, so counts and shares are approximate.", "A shell's centre is the mean energy of the middle 80% of its filled states, over all its element's atoms, and its marks are the means around their 10% and 90% points. Its count includes its share of the bonds, so a formally empty shell has one too.", "Energies are from the Fermi level, and states are counted down to −12 eV, or −17 for V 3d and W 5d. A shell may have gaps between its marks, so its centre is a mean and needn't be a level. Weight in a distant band can pull a mark far out, and the centre too.", "Densities of states are of both spins, and are converged to about 5%, except beside narrow peaks and in dips. Those at the Fermi level are averaged over about 0.1 eV, so beside a steep edge they take in its tail.", "The rest of the states lies in shells that aren't named, such as most elements' outer s, or in no orbital, as between the atoms. Most metals' empty p shells aren't projected on, so their neighbours' counts and shares take in part of that weight.", "These states are calculated without spin–orbit coupling, which would split W 5d."], "structure": {"cell": {"a": 9.366, "b": 2.932, "c": 8.872, "beta": 108.86}, "sites": [["V", "4i", 0.0061, 0, 0.3325], ["V", "4i", 0.3291, 0, 0.1158], ["V", "4i", 0.3311, 0, 0.4398], ["W", "2a", 0, 0, 0], ["Mn", "4i", 0.3311, 0, 0.7746]], "relaxed_in": "r²SCAN", "starting_structure": "a calculated one from the Alexandria database"}, "values": {"filled_shells": {"V 3d": {"electrons_per_atom": 4.0, "centre_eV": -1.62, "lower_mark_eV": -3.4, "upper_mark_eV": -0.3}, "W 5d": {"electrons_per_atom": 5.1, "centre_eV": -2.79, "lower_mark_eV": -4.3, "upper_mark_eV": -0.8}, "Mn 3d": {"electrons_per_atom": 6.0, "centre_eV": -1.92, "lower_mark_eV": -3.5, "upper_mark_eV": -0.8}}, "states_at_the_fermi_level_per_eV_per_atom": 0.74, "mean_states_per_eV_per_atom_in_ranges_from_the_fermi_level": {"−1.5 to 0 eV": 1.4, "−0.3 to 0 eV": 1.04, "0 to 0.3 eV": 0.62, "0 to 1.5 eV": 0.88}, "shares_at_the_fermi_level_percent": {"V 3d": 70, "Mn 3d": 10, "W 5d": 5, "the rest": 15}, "states_at_the_fermi_level_per_eV_per_atom_of_its_element": {"V 3d": 0.78, "W 5d": 0.36, "Mn 3d": 0.33}}, "ground_state": {"method": "r²SCAN", "program": "our DFT code", "energy_above_hull_meV_per_atom": 63, "magnetic_order": "none"}, "notes_on_the_results": {"notes": ["Within 1.5 eV of the Fermi level the density of states, per eV and atom and averaged over about 0.1 eV, is highest (1.99) at the upper end of that range. Within 1.5 eV of the Fermi level it is lowest (0.55) at +0.55 eV."]}, "run_times": {"this_property": ["Our DFT code, r²SCAN single point with density of states (9 atoms, 13×13×13 k-mesh, 24×24×24 k-mesh for the density of states): 3.9 min on 16 vCPUs (Intel Xeon)."]}}